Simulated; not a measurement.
{"formula": "TmNi2B2C", "space_group": "I4/mmm", "property": "relaxed structure and ground state", "method": {"name": "r²SCAN+D4", "program": "our DFT code", "in_general": "The crystal is relaxed with density functional theory in our DFT code, a plane-wave PAW code, using r²SCAN+D4, with spin. That is r²SCAN, a meta-GGA functional, with the D4 correction for dispersion forces. DFT starts from a learned potential's guess (PET-MAD or PET-OMat) where that lies near the starting structure, and from the starting structure too where the guess goes far. A few collinear magnetic orders are tried wherever a moment survives, and the relaxation keeps the starting symmetry unless such an order lowers it. All this is at 0 K, for perfectly ordered crystals, without zero-point energy, spin–orbit coupling or a Hubbard U. D4 adds an attraction between pairs of atoms, whose strength goes by their elements, their numbers of neighbours and their estimated charges, and a term for triples. For many elements the pairs' strength can change abruptly with the number of neighbours, which put steps of up to 40 meV per atom in the energies of their measured crystals as we scaled the cells. Such steps turned up with Be, Na, Mg, K, Ca, Cr, Mn, Fe, Co, Ni, Rb, Sr, Tc, Ru, Pd, In, Sn, Cs, Ba, Eu, Re, Os, Tl and Pb, though seldom with some of them. Smaller ones, of up to about 7 meV per atom, also turned up with some of the other elements, most often Mo and W.", "caveats": ["Holding 4f in the core leaves false steps in formation energy. Beyond La's own error against measurement, our sesquioxides in plain r²SCAN are bound too weakly by 0.4 eV for each Pr, 0.25 for Nd and 0.1 for Sm, and too strongly by up to 0.1 for Tb to Er and 0.2 for Tm.", "The steps are smaller in alloys. The energy above competing phases mostly cancels these steps. A frozen 4f shell overstates the lanthanides' contraction. In our r²SCAN tests against measured cells, insulators' volumes were typically 2% too large with Pr or Nd and 1 to 2% too small with Dy to Tm, against 0.5% too large with Y, La or Lu.", "Our PAW files hold the 4f electrons of Tm in the core, as those of a trivalent ion, so its 4f moments and levels are left out unless a method treats that shell by name."]}, "notes": ["Tm is calculated as trivalent, with its 4f electrons held in the core, so their moment and levels are left out. Its PAW file is pslibrary's, regenerated by Quantum ESPRESSO 7.5's atomic code with an added f projector that was set by agreement with VASP.", "Holding 4f in the core leaves false steps in formation energy. Beyond La's own error against measurement, our sesquioxides in plain r²SCAN are bound too weakly by 0.4 eV for each Pr, 0.25 for Nd and 0.1 for Sm, and too strongly by up to 0.1 for Tb to Er and 0.2 for Tm. Gd's and Lu's, with 4f in the valence, are 0.15 and 0.2 too weak on that scale. The steps are smaller in alloys. The energy above competing phases mostly cancels these steps. A frozen 4f shell overstates the lanthanides' contraction. In our r²SCAN tests against measured cells, insulators' volumes were typically 2% too large with Pr or Nd and 1 to 2% too small with Dy to Tm, against 0.5% too large with Y, La or Lu.", "The dispersion term of r²SCAN+D4 can change abruptly with an atom's number of neighbours. As we scaled measured crystals' cells, this put steps of up to 12 meV per atom in the energies of some with Ni. We didn't check this crystal or its elements' references for such a step. One could make its cell and energy wrong."], "structure": {"cell": {"a": 3.453, "c": 10.466}, "sites": [["Tm", "2a", 0, 0, 0], ["Ni", "4d", 0, 0.5, 0.25], ["B", "4e", 0, 0, 0.3581], ["C", "2b", 0, 0, 0.5]], "relaxed_in": "r²SCAN+D4", "starting_structure": "a calculated one from the Materials Project", "before_relaxation": {"space_group": "I4/mmm", "cell": {"a": 3.493, "c": 10.482}, "sites": [["Tm", "2a", 0, 0, 0], ["Ni", "4d", 0, 0.5, 0.25], ["B", "4e", 0, 0, 0.358], ["C", "2b", 0, 0, 0.5]]}}, "values": {"volume_Å3_per_atom": 10.4, "density_g_per_cm3": 8.52, "formation_energy_eV_per_atom": -0.599, "band_gap_eV": 0.0, "magnetic_order_without_4f_moments": "none"}, "notes_on_the_results": {"notes": ["Relaxed TmNi₂B₂C: space group I4/mmm, 6 atoms in the primitive cell, 10.40 Å³ per atom, 8.52 g/cm³", "Neighbours: Tm has 4 C at 2.44 Å, 8 B at 2.86 Å, 8 Ni at 3.13 Å and 4 Tm at 3.45 Å. Ni has 4 B at 2.06 Å, 4 Ni at 2.44 Å and 4 Tm at 3.13 Å [NiB₄ tetrahedron, angles 107 to 114°]. B has 1 C at 1.48 Å and 4 Ni at 2.06 Å. C has 2 B at 1.48 Å (180° apart) and 4 Tm at 2.44 Å.", "Formation energy: −0.599 eV per atom, from hcp Tm (space group P6_3/mmc, with weak ferromagnetic 5d moments in r²SCAN+D4), ferromagnetic fcc Ni (space group Fm-3m), α-rhombohedral B (space group R-3m) and graphite (space group P6_3/mmc).", "Magnetism: no moments. No lower state came from starting with parallel or opposed spins. Tm's 4f moment is left out, since its 4f electrons are held in the core.", "Band gap (r²SCAN+D4): none, so it is a metal. The density of states at the Fermi level, averaged over about 0.1 eV, is 0.54 per eV per atom."]}, "run_times": {"this_calculation": ["Our DFT code, r²SCAN+D4 single point, 11 runs: from 5 s (6 atoms, 512 k-points, spin-polarised, light settings) to 35 s (12 atoms, 256 k-points, spin-polarised, light settings) on 4 vCPUs, summing to 2.1 min.", "Our DFT code, r²SCAN+D4 relaxation (6 atoms, 576 k-points, 6 steps): 16 s on 4 vCPUs (Intel Xeon).", "Our DFT code, r²SCAN+D4 single point with band energies (6 atoms, 800 k-points, bands at 278 k-points): 16 s on 4 vCPUs (Intel Xeon).", "Together these used 11 vCPU-minutes."]}}